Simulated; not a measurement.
{"formula": "YbBrCl2", "space_group": "C2/m", "property": "Bader charges", "method": {"name": "r²SCAN+rVV10, with Bader's analysis of the density", "program": "our DFT code", "known_error": "In our tests on over 100 crystals, our DFT code's and VASP's mean charges of an element differed by 0.01 e in the median, and by about 0.3 e at most, in perchlorates, where our DFT code's match a calculation with all the electrons."}, "notes": ["A Bader charge is not an oxidation state: in a salt it's usually smaller, and in an alloy it also counts how the atoms share the space.", "Our own script averages the atoms' charges, and gives any maximum of the density on a bond between two like atoms of a non-metal or metalloid to those atoms.", "The values leave out spin–orbit coupling.", "The remaining notes are on the crystal's structure and ground state.", "r²SCAN binds trivalent Yb too weakly, by about 0.6 eV for each Yb atom beyond its usual error, and divalent YbCl₂ by 0.4, in our tests against measurement. It also puts Yb's filled 4f levels too high, which narrows the gap of a compound of divalent Yb or closes it.", "Beside the open 4f shell of trivalent Ce, Eu or Yb, the gap in r²SCAN+rVV10 usually opens at the 4f levels, and was 4 to 8 times too narrow in our tests on five oxides.", "r²SCAN+rVV10 can choose the wrong magnetic order, or give one to a crystal that really has none."], "caution": "The crystal's structure or ground state is in some doubt; see the notes after the results.", "structure": {"cell": {"a": 6.732, "b": 12.005, "c": 6.282, "beta": 109.72}, "sites": [["Yb", "4g", 0, 0.1692, 0], ["Br", "4i", 0.2383, 0, 0.2605], ["Cl", "8j", 0.2481, 0.1787, 0.76]], "relaxed_in": "r²SCAN+rVV10", "starting_structure": "a guess, made by putting other elements into another crystal's structure, and relaxing or resizing it with learned potentials"}, "values": {"mean_charges_e": {"Yb": 2.01, "Br": -0.62, "Cl": -0.7}, "mean_basin_volumes_Å3": {"Yb": 14.0, "Br": 39.0, "Cl": 32.6}}, "ground_state": {"method": "r²SCAN+rVV10", "program": "our DFT code", "energy_above_hull_meV_per_atom": 0, "magnetic_order": "antiferromagnetic"}, "notes_on_the_results": {"notes": ["The remaining notes are on the crystal's structure and ground state.", "Learned potentials relaxed some other structures of this formula and put them higher, and DFT didn't calculate them, so one may still be lower."]}, "run_times": {"this_property": ["Our DFT code, r²SCAN+rVV10 single point with Bader charges (8 atoms, 180 k-points, spin-polarised): 91 s on 16 vCPUs (Intel Xeon)."]}}